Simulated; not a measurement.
{"formula": "MgPuO4", "space_group": "P2_1/c", "property": "effective masses", "method": {"name": "r²SCAN without spin–orbit coupling or phonons, as the bare bands' conductivity masses, averaged over each edge's carriers at 300 K", "program": "The DFT code and BoltzTraP2 26.3.1"}, "notes": ["A carrier's mass is the harmonic mean over directions.", "The distance to the next band is the least at one k-point, among the states within 0.1 eV of the edge.", "A density-of-states mass is that of one band with both spins which would hold as many carriers.", "The moments are held in their order, which a real crystal may have lost at 300 K. Another order, even of nearly the same energy, can halve or double a heavy mass.", "Values are capped at 50 mₑ. A heavier mass is only rough, and the interpolation's noise can make it far too light.", "In reality an actinide's 5f bands are much changed by spin–orbit coupling and by correlation, which are left out, so the figures for any edge that is made of them are only a rough guide.", "Coordinates of k are in the reciprocal axes of the conventional cell.", "The remaining notes are on the crystal's structure and ground state.", "A partly filled 5f shell has several states in r²SCAN, and a calculation can end in one that is up to 0.1 eV per atom above the lowest, with another gap and another ranking of the magnetic orders.", "r²SCAN puts the filled 5f levels of plutonium too high and the empty ones too low, so the real gap may be much wider than r²SCAN's, as it was by 1.5 to 2 eV in our tests of three dioxides.", "r²SCAN can choose the wrong magnetic order, or give one to a crystal that really has none."], "caution": "Some of these results are doubtful; see the notes after them.", "structure": {"cell": {"a": 5.676, "b": 4.95, "c": 6.029, "beta": 114.93}, "sites": [["Mg", "2a", 0, 0, 0], ["Pu", "2d", 0.5, 0, 0.5], ["O", "4e", 0.1797, 0.1905, 0.3606], ["O", "4e", 0.3352, 0.7018, 0.658]], "relaxed_in": "r²SCAN", "starting_structure": "a guess, made by putting other elements into another crystal's structure, and relaxing or resizing it with learned potentials"}, "values": {"electron_mass_mₑ": 3.9, "electron_masses_by_direction_mₑ": {"along b": 2.2, "along c": 3.1, "normal to the bc plane": "over 50"}, "electron_density_of_states_mass_mₑ": 4.4, "effective_density_of_conduction_states_at_300_K_per_cm3": 2.3e+20, "conduction_bottom_at": "Γ", "distance_to_the_next_conduction_band_of_its_spin_eV": 0.09, "distance_to_the_conduction_bottom_of_the_other_spin_eV": 0.83, "hole_mass_mₑ": 4.6, "hole_masses_by_direction_mₑ": {"along b": 3.5, "at 9° from c": 3.8, "at 9° from the normal to the bc plane": 9.3}, "hole_density_of_states_mass_mₑ": 3.1, "effective_density_of_valence_states_at_300_K_per_cm3": 1.3e+20, "valence_top_at": "zone-boundary point k = (0.5, 0, 0)", "distance_to_the_next_valence_band_of_its_spin_eV": 0.06, "distance_to_the_valence_top_of_the_other_spin_eV": 0.89}, "ground_state": {"method": "r²SCAN", "program": "dft", "energy_above_hull_meV_per_atom": 20, "magnetic_order": "ferromagnetic", "kind_of_order_is_decided_in_this_method": false}, "notes_on_the_results": {"notes": ["The conduction band comes within 0.02 eV of its bottom at the zone-boundary point k = (0.5, 0, 0) too.", "Electrons, whose edge lies at Γ: 2.21 mₑ along b, 3.12 along c and 560 normal to the bc plane, with a harmonic mean of 3.87. Their band comes within 0.02 eV of that edge at the zone-boundary point k = (0.5, 0, 0), where the gap counts as direct. Their density-of-states mass, that of one band with both spins which would hold as many carriers as all their valleys do, is 4.38 mₑ. At the edge's own wavevector, the next band of its spin lies 0.19 eV higher. Among the states within 0.1 eV of the edge, that vertical distance falls to about 0.09 eV. The other spin's edge lies about 0.83 eV higher.", "The gap of these bands, 0.65 eV, is well under HSE06's, 2.20, so their edges may be other states than the real ones, or have other shapes.", "The remaining notes are on the crystal's structure and ground state.", "Another structure of this formula, one built by analogy with a form of MgUO₄, in space group Cmmm, lies 8 meV per atom below the crystal.", "The ground state's moments on plutonium are the spins alone, without the orbital moments that spin–orbit coupling brings. The real moments on plutonium, and their order, may be quite different, or they may vanish.", "The magnetic order is undecided, since the lowest states are too close to rank with confidence.", "The gap depends on the order: in r²SCAN and on the same k-points, another state, with opposed spins and no net moment, has a gap that is 0.05 eV wider."], "on_the_method": {"known_error": "We have no test on magnets or on bands as narrow as its electrons' and holes', whose masses depend strongly on the functional, and whose real carriers often hop as small polarons."}}, "run_times": {"this_property": ["r²SCAN single point with band energies, 4 runs (12 atoms, 240 k-points, spin-polarised): from 37 s to 68 s (both of those: bands at 320 k-points) on 16 vCPUs, summing to 3.1 min.", "BoltzTraP2, band interpolation and Boltzmann transport (12 atoms, 6 bands, 356 irreducible k-points): 8 s on 4 vCPUs (Intel Xeon).", "Together these used 50 vCPU-minutes."]}}